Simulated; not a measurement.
{"film": "amorphous In–Ga oxide (In:Ga = 1:5)", "defect": "one H in an oxygen vacancy", "method": "Plane-wave PAW DFT in VASP 6.6.1, with the potentials In_d, Ga_d_GW, Zn, O and H, at 450 eV, in a periodic amorphous cell of about 72 metal atoms, made self-consistent at the one k-point (¼, ¼, ¼). Each run begins with a rough one in PBEsol, which in a charged cell gives a BRMIX warning, as it starts from neutral atoms. Every run is a single point at a structure that r²SCAN relaxed in our DFT code, in a cell that a learned potential had quenched. A defect's structure is a minimum from a search about one site. It needn't be the lowest there, nor its charge the stable one. The cell has one defect for about 100 O, and a uniform background cancels any charge. Its O are matched to the perfect film's by the least movement, which also names any vacant site, and a distance from the defect is from the nearest of that site and its H. r²SCAN and LAK are meta-GGAs, and HSE06 is a screened hybrid. A quadrupole coupling, as NMR sees it, is C_Q = eQV_zz/h, where V_zz is the largest principal value in size of the electric field gradient at the nucleus, with the atoms at rest and no spin. η is that tensor's asymmetry, from 0 to 1, and near 1 the sign of C_Q means little. Q is 2.85783 for ²H, −25.58 for ¹⁷O, 772 for ¹¹⁵In, 107 for ⁷¹Ga and 122 for ⁶⁷Zn, in mb (Pyykkö, Mol. Phys. 116, 1328, 2018), the last good to 8%. The cores are frozen, so their polarisation is left out. The atoms described are any H, any hydroxyl's O, the nearest metal to any H on metal and, where electrons are trapped, the nearby metal or pair of metals whose spheres gain most s electrons in r²SCAN. Beside an H, those must also match the metals that hold the electrons in our DFT code. If that leaves no O or no metal, the most changed one is added, which is that within 4 Å whose 1s level the defect moves most, up or down. In, Ga and Zn count as bonded to O within 2.65, 2.35 and 2.5 Å, and to H within 2.45, 2.2 and 2.25, and H to O within 1.3.", "film's_making": "The film is modelled by 8 cubic, periodic and stoichiometric cells of 180 atoms, with no surface and no hydrogen of their own. A learned potential cooled each from a melt, at 10 K/ps from 1,900 to 700 K, at no pressure. r²SCAN relaxed the cells to zero pressure, though a cube keeps a shear stress of about 1 GPa, and aged them: it put a vacancy (neutral, and +2) or a proton at each O, or a hydride beside each metal atom, relaxed, undid that and relaxed again, and kept any form that was over 0.04 eV lower with no O–O or metal–metal bond. A wider search can still find lower ones. A sputtered or ALD film isn't made so, and its structure may differ.", "known_errors": "Against PySCF's r²SCAN with all electrons in 11 small molecules, the gradients at In, Ga and Zn were on average 10 to 12% too small with the usual potentials, and 2 to 4% with semicore ones, which free the next s and p shells. With either they were about 4% too small at O, and 3% too large at H. In four cells of amorphous InGaZnO₄, semicore potentials raised In's by 10%, Ga's by 9% and Zn's by 4%. No value here is corrected for that. In five defects' cells with the usual potentials, a cutoff of 600 eV or four k-points moved an element's in r²SCAN by under 1% on average. No larger cell was tried, and no second code has repeated a film.", "lab_check": "Against seven measured couplings of Zn, Ga and O in crystalline oxides and hydroxides, r²SCAN's median miss was 20%, which misses our bar of 15%, LAK's 20% and HSE06's 18%. r²SCAN's were 20 to 26% too small at three Ga, 43% at the one Zn, and up to 17% too large at three O. With semicore potentials, which we tried afterwards, its median miss was 18%. We found none at In or H, or in a film.", "series": "Quadrupole couplings: single H atoms in oxygen vacancies in amorphous In–Ga oxide (In:Ga = 1:5)", "cell": {"name": "cell 8, site 93", "atoms_with_no_defect": "In12 Ga60 O108", "side_Å": 12.98, "film's_density_g/cm³": 5.5}, "charge": "+1", "hydrogen_is": "H on metal", "metals_about_the_vacant_site_in_the_perfect_film": "InGa2", "atoms_within_4_Å_of_the_defect_or_described_below,_by_their_numbers_in_this_cell,_xyz_in_Å": "the vacant site: -0.24 -0.24 0.23; H 179: 0.00 0.00 0.00; Ga 21: 0.85 -1.15 -0.81; Ga 16: -1.12 1.13 0.82; O 148: -2.12 -0.43 1.24; In 2: -1.25 -2.37 1.32; O 143: 0.39 -2.77 0.01; O 123: 1.58 1.49 -1.60; O 157: 0.24 2.76 0.48; O 103: 1.25 0.59 2.50; O 76: 0.54 -1.26 -2.57; O 113: 2.67 -1.03 -0.66; O 137: -2.19 2.18 -0.27; O 90: -1.09 1.93 2.52; O 85: 0.15 -2.26 2.80; Ga 40: 0.26 -0.54 3.52; O 112: -0.99 0.99 -3.05; O 127: -2.96 -1.39 -1.57; Ga 67: 3.22 0.73 -1.05; O 107: 3.04 1.86 0.49; In 0: -1.47 -1.15 -3.12; Ga 17: 1.91 3.06 -0.65; Ga 30: 2.99 0.91 2.09; Ga 15: -1.05 3.67 -0.67; Ga 52: 0.24 3.15 2.30; Ga 64: -3.87 0.13 1.75; In 6: 1.02 1.42 -3.58", "nuclei": [{"nucleus": "²H of atom 179", "is": "an H on metal", "neighbours_(and_how_many_O_each_metal_has)": "Ga at 1.64 Å (3 O), Ga at 1.79 Å (4 O); nearest O at 2.49 and 2.70 Å", "C_Q_MHz": {"r²SCAN": 0.1, "LAK": 0.103, "HSE06": 0.104}, "η": {"r²SCAN": 0.02, "LAK": 0.03, "HSE06": 0.02}}, {"nucleus": "¹⁷O of atom 148", "is": "the most changed O within 4 Å", "neighbours_(and_how_many_O_each_metal_has)": "Ga at 1.90 Å (4 O), Ga at 1.91 Å (4 O), In at 2.12 Å (5 O)", "from_the_defect_Å": 2.14, "in_the_perfect_film": "Ga at 1.91 Å (4 O), Ga at 1.97 Å (5 O), In at 2.16 Å (5 O)", "moved_from_there_Å": 0.5, "in_the_perfect_film_in_r²SCAN": {"C_Q_MHz": 5.33, "η": 0.36}, "C_Q_MHz": {"r²SCAN": 6.83, "LAK": 6.46, "HSE06": 7.02}, "η": {"r²SCAN": 0.28, "LAK": 0.28, "HSE06": 0.29}}, {"nucleus": "⁷¹Ga of atom 21", "is": "the nearest metal to an H on metal", "neighbours": "O at 1.79, 1.83 and 1.87 Å; H at 1.64 Å; nearest metal Ga at 3.04 Å", "from_the_defect_Å": 1.64, "in_the_perfect_film": "O at 1.80, 1.82, 1.84 and 1.90 Å; nearest metal In at 2.93 Å", "moved_from_there_Å": 0.11, "in_the_perfect_film_in_r²SCAN": {"C_Q_MHz": 18.6, "η": 0.37}, "C_Q_MHz": {"r²SCAN": -11.4, "LAK": -11.5, "HSE06": -12.0}, "η": {"r²SCAN": 0.98, "LAK": 0.97, "HSE06": 0.98}}], "other_atoms_within_4_Å": {"columns": "the atom (and its neighbours), its distance from the defect in Å, C_Q in MHz in the perfect film in r²SCAN, the same here in r²SCAN, LAK and HSE06, and η here in r²SCAN", "rows": ["Ga 16 (4 O and 1 H, was 4 O) 1.73 17.3 16.5 16.5 17.4 0.15", "In 2 (5 O) 2.59 202 -271 -268 -283 0.73", "O 143 (InGa2) 2.61 5.35 6.18 5.75 6.41 0.60", "O 123 (InGa2) 2.70 4.06 4.18 3.95 4.32 0.38", "O 157 (Ga4, was Ga3) 2.81 4.40 -1.95 -1.89 -2.02 0.22", "O 103 (Ga2) 2.85 -6.23 -6.52 -6.17 -6.76 0.28", "O 76 (In2Ga) 2.92 3.80 4.82 4.52 5.03 0.58", "O 113 (Ga3) 2.94 4.54 4.91 4.64 5.05 0.08", "O 137 (Ga3) 3.10 5.69 5.37 5.01 5.59 0.39", "O 90 (Ga3) 3.27 5.62 5.53 5.19 5.74 0.18", "O 85 (InGa2) 3.29 5.42 6.15 5.69 6.41 0.41", "Ga 40 (4 O) 3.34 -19.3 -15.3 -15.3 -16.0 0.35", "O 112 (In2Ga) 3.36 5.44 5.36 4.97 5.58 0.48", "O 127 (InGa2) 3.45 -3.00 3.69 3.45 3.90 0.81", "Ga 67 (5 O) 3.46 -15.3 -17.1 -17.3 -17.8 0.32", "O 107 (Ga3) 3.60 5.24 5.51 5.23 5.68 0.59", "In 0 (6 O) 3.63 174 -186 -184 -193 0.94", "Ga 17 (6 O) 3.67 -22.8 -30.6 -30.9 -31.7 0.26", "Ga 30 (4 O) 3.76 19.2 15.9 15.9 16.5 0.79", "Ga 15 (5 O) 3.87 16.0 15.1 15.0 15.4 0.21", "Ga 52 (4 O) 3.91 22.7 -22.4 -22.3 -23.3 0.83", "Ga 64 (4 O, was 5 O) 3.95 12.4 -18.4 -18.4 -18.9 0.68", "In 6 (5 O) 3.98 197 191 188 199 0.52"]}, "run_times": ["r²SCAN ground state, with core levels and field gradients, in VASP, 2 runs (180 atoms): 656 to 735 s each on 16 vCPUs (AMD EPYC, Intel Xeon).", "LAK ground state, with core levels and field gradients, in VASP (180 atoms): 1,106 s on 16 vCPUs (AMD EPYC).", "HSE06 ground state, with core levels and field gradients, in VASP (180 atoms): 3,495 s on 16 vCPUs (AMD EPYC)."]}